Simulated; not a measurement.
{"formula": "ZnNiHfO4", "space_group": "Imma", "property": "electric field gradients and quadrupole couplings", "method": {"name": "r²SCAN+U (U = 2.4 eV on Ni)", "program": "our DFT code", "known_error": "In our tests on 74 crystals, none a known magnet or with a U, 83 quadrupole couplings lay typically 10% from the measured ones, but small ones can be far off, and in four salts with nearly degenerate d orbitals Fe's Mössbauer splittings were mostly 1.6 to 3 times too large."}, "notes": ["The gradients are for atoms at rest. Vzz is the tensor's principal value of largest size. A coupling is the size of eQVzz/h, for the isotope's tabulated quadrupole moment Q (Stone, IAEA, INDC(NDS)-0833, 2021). A site's number counts its element's sites in the structure's order.", "Spin–orbit coupling is left out, which can move the gradients at and beside Hf. In our tests it moved some heavy elements' by next to nothing, and Bi's in Bi₂Se₃ by over half.", "The gradient at Ni is less sure than the known error says. In our repeats of gradients over 0.3 × 10²¹ V/m² that passed our other checks, our DFT code's and VASP's sizes differed by over a quarter at 17 of 48 sites of Ni and 12 of 44 of Ir, against 4% of all others.", "The gradients are those of the magnetic state, whose order, uneven filling of the orbitals or slight distortion can give a site a gradient or an asymmetry that the structure's symmetry forbids. Where it makes a site's atoms differ, the largest is given. An NQR line leaves out the hyperfine field of that order, which would split it.", "The remaining notes are on the crystal's structure and ground state.", "In our tests on oxides of divalent Mn or Ni, the gap in r²SCAN with a U was mostly too narrow, by up to 1.8 eV.", "r²SCAN+U can choose the wrong magnetic order, or give one to a crystal that really has none."], "caution": "Some of these results are doubtful; see the notes after them.", "values": {"sites": {"Zn": {"Vzz_1e21_V_per_m2": -2.48, "asymmetry": 0.24, "Vzz_axis": "along b", "isotope": "67Zn", "quadrupole_coupling_size_MHz": 7.33, "highest_NQR_line_MHz": 2.17}, "Ni": {"Vzz_1e21_V_per_m2": 3.03, "asymmetry": 0.1, "isotope": "61Ni", "quadrupole_coupling_size_MHz": 11.9, "highest_NQR_line_MHz": 5.95}, "Hf": {"Vzz_1e21_V_per_m2": 15.3, "asymmetry": 0.72, "isotope": "177Hf", "quadrupole_coupling_size_MHz": 1243, "highest_NQR_line_MHz": 252}, "O1": {"Vzz_1e21_V_per_m2": 4.86, "asymmetry": 0.84, "isotope": "17O", "quadrupole_coupling_size_MHz": 3.01, "highest_NQR_line_MHz": 0.818}, "O2": {"Vzz_1e21_V_per_m2": 3.55, "asymmetry": 0.5, "isotope": "17O", "quadrupole_coupling_size_MHz": 2.2, "highest_NQR_line_MHz": 0.631}}}, "structure": {"cell": {"a": 5.993, "b": 6.284, "c": 8.55}, "sites": [["Zn", "4e", 0, 0.25, 0.6359], ["Ni", "4c", 0.25, 0.25, 0.25], ["Hf", "4a", 0, 0, 0], ["O", "8h", 0, 0.0179, 0.2414], ["O", "8i", 0.2306, 0.25, 0.0014]], "relaxed_in": "r²SCAN+U (U = 2.4 eV on Ni)", "starting_structure": "a calculated one from the Alexandria database"}, "ground_state": {"method": "r²SCAN+U", "program": "our DFT code", "energy_above_hull_meV_per_atom": 65, "magnetic_order": "antiferromagnetic"}, "notes_on_the_results": {"notes": ["Where the asymmetry is near 1, Vzz's sign and axis say little."]}, "run_times": {"this_property": ["Our DFT code, r²SCAN+U single point with electric field gradients (28 atoms, 144 k-points, spin-polarised): 87 s on 16 vCPUs (AMD EPYC)."]}}